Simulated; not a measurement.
{"formula": "Ca2AgIrO6", "space_group": "P1", "property": "refractive index and optical absorption", "method": {"name": "r²SCAN by independent particles, moved to HSE06's gap, without excitons, local fields, phonons or spin–orbit coupling", "program": "dft", "known_error": "We have no test on magnets, and in our tests on 54 other crystals with direct gaps over 1.2 eV, it missed the refractive index measured below the gap by 3% on average."}, "notes": ["Spin–orbit coupling, which is left out, may change the gap and this spectrum.", "The onsets share the error of HSE06's gap. In our one test on a magnet of a 4d or 5d metal HSE06's gap was about 2 eV wider than the measured one, and in 44 magnetic insulators of 3d metals it missed by 0.7 eV on average.", "The remaining notes are on the crystal's structure and ground state.", "The magnetic orders were compared without spin–orbit coupling, which is strong on Ir, and can change which is lowest.", "r²SCAN can choose the wrong magnetic order, or give one to a crystal that really has none."], "caution": "Some of these results are doubtful; see the notes after them.", "structure": {"cell": {"a": 5.47, "b": 5.546, "c": 5.719, "alpha": 61.97, "beta": 61.86, "gamma": 89.99}, "sites": [["Ag", "1a", 0, 0, 0], ["Ca", "1a", 0.2364, 0.6761, 0.5318], ["Ca", "1a", 0.7299, 0.19, 0.5286], ["Ir", "1a", 0.5153, 0.5344, 0.9658], ["O", "1a", 0.2011, 0.336, 0.3859], ["O", "1a", 0.3114, 0.8035, 0.8195], ["O", "1a", 0.3832, 0.3206, 0.8428], ["O", "1a", 0.6303, 0.8058, 0.0465], ["O", "1a", 0.7727, 0.3271, 0.0497], ["O", "1a", 0.8384, 0.7751, 0.5364]], "relaxed_in": "r²SCAN", "starting_structure": "a calculated one from the Alexandria database"}, "values": {"refractive_index_at_long_wavelengths": 3.12, "electronic_permittivity": 9.73, "refractive_index_at_589_nm": 3.29, "refractive_index_at_589_nm_by_polarisation": {"along b": 2.98, "at 9° from a": 3.47, "nearly perpendicular to the ab plane": 3.98}, "birefringence_at_long_wavelengths": 0.733, "birefringence_at_589_nm": 1.002, "abbe_number": null, "onset_of_direct_absorption_at_1_per_μm_eV": 1.49, "onset_above_band_gap_eV": 0.1, "onset_of_direct_absorption_at_10_per_μm_eV": 1.69, "direct_absorption_at_589_nm_per_μm": 54, "efficiency_of_an_ideal_solar_cell_0.5_μm_thick_by_direct_absorption_percent": 29.4}, "ground_state": {"method": "r²SCAN", "program": "dft", "energy_above_hull_meV_per_atom": 57, "magnetic_order": "antiferromagnetic", "kind_of_order_is_decided_in_this_method": false}, "notes_on_the_results": {"notes": ["Every transition is moved up by 1.09 eV, which makes the least direct gap 1.49 eV, as in HSE06. The band gap in HSE06 is 1.39 eV, and without phonons nothing is absorbed between the two.", "The transition across r²SCAN's least direct gap is weak: its Kane energy 2|p|²/m is 0.10 eV, as a mean over polarisations. No transition at that point up to 3.0 eV higher has a mean Kane energy of 1 eV.", "Some polarisation reaches 1 per μm at 1.49 eV, and at 1.70 eV all of them do, a spread of 0.21 eV. The first polarisation lies at 5° from b and the last nearly perpendicular to the ab plane, 87° apart.", "Up to 8 eV, the mean ε₂, smoothed by 0.1 eV, has peaks of 18 at 2.0 eV and 7.2 at 3.5 eV.", "Light of 589 nm lies above the direct gap, so the index there is the real part of a complex one, which we haven't tested and which can change fast with the wavelength. The mean index doesn't rise from 656 nm to 486, where it is 4.81 and 2.07, so it has no Abbe number.", "Sunlight (AM1.5G) offers 33.4 mA/cm² above the band gap of 1.39 eV, of which a film 500 nm thick on a mirror, with no reflection at its front, absorbs 29.4 by direct transitions. With only the radiative loss of a perfect absorber with that gap, a film's efficiency would be 29.4%. That is as uncertain as the absorption near the edge.", "The shift exceeds the gap that it corrects, so the strength of the absorption near the edge is uncertain. Where that absorption is strong, the index is uncertain too, even at long wavelengths. In a magnet one shift for all transitions is crude, and those within an ion's own shell, which colour many such crystals, are missing. If p, d or f levels of Ir form a band edge, spin–orbit coupling mixes them, which can brighten a weak or forbidden transition, though not one that parity forbids, and can shrink the spread between polarisations.", "HSE06 can hold up moments and open a false gap in a compound of a 4d or 5d metal that is really a metal, as many ruthenates and molybdates are.", "The remaining notes are on the crystal's structure and ground state.", "The crystal's relaxation began in space group R3 with 10 atoms in the primitive cell, and didn't keep that symmetry.", "The magnetic order is undecided, since the states that were compared may fill their orbitals differently.", "Against the structure on which the magnetic orders were first compared, the lowest one's relaxation strains the crystal by up to 5.9% and shifts atoms by up to 0.12 Å.", "Without a U, the gap in r²SCAN of a compound with moments on an open d shell can be several times too narrow."]}, "run_times": {"this_property": ["HSE06 single point with band energies (20 atoms, 32 k-points, bands at 6 k-points, spin-polarised): 95 s on 16 vCPUs (AMD EPYC).", "r²SCAN single point with independent-particle optics, 2 runs (20 atoms, 392 k-points, spin-polarised): 5.0 min (1 k-point for the optics, 54 empty bands) and 75 min (88 empty bands, k·p interpolation between the k-points) on 16 vCPUs (AMD EPYC).", "Together these used 22 vCPU-hours."]}}